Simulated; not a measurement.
{"formula": "CuSe", "space_group": "Cmcm", "property": "vacancy", "of": {"defect": "Cu vacancy", "site": ["Cu", "4c", 0, 0.081, 0.25], "charge": 0}, "method": {"name": "r²SCAN supercell, relaxed in a fixed cell", "program": "dft", "known_error": "In 25 pure metals the vacancy's energy was 0.3 eV from the measured one on average and up to 1.1 eV off; no alloy or metallic compound was checked, and of magnetic compounds only two oxides, whose O vacancies were 0.3 and 0.9 eV too high."}, "notes": ["It is in a supercell of 96 atoms that repeats every 10.5 Å.", "In the compound the chemical potential of Cu is at most its element's, and wherever it is lower, the vacancy costs less by as much.", "An element's sites are numbered in the order in which the structure lists them.", "The remaining notes are on the crystal's structure and ground state.", "A real form can lie above another if it is made at high pressure or temperature. DFT can also misrank two forms, as r²SCAN puts rutile above anatase, and hcp Co above bcc."], "values": {"formation_energy_with_its_atom_put_in_its_element_eV": 0.45, "the_same_with_no_atom_moved_eV": 0.66, "element_as": "fcc Cu (space group Fm-3m)", "change_of_net_moment_muB": 0.0}, "structure": {"cell": {"a": 3.933, "b": 6.993, "c": 17.148}, "sites": [["Cu", "4c", 0, 0.081, 0.25], ["Cu", "8f", 0, 0.1522, 0.6112], ["Se", "4c", 0, 0.7538, 0.25], ["Se", "8f", 0, 0.4857, 0.5699]], "relaxed_in": "r²SCAN", "starting_structure": "a calculated one from the Materials Project"}, "ground_state": {"method": "r²SCAN", "program": "dft", "energy_above_hull_meV_per_atom": 19, "magnetic_order": "none"}, "notes_on_the_results": {"notes": ["Of the sites that DFT relaxed, the cheapest is Cu1.", "Relaxing moves the nearest atoms: 3 Se by 0.15 to 0.31 Å inwards.", "A learned potential (PET-OMat) gave DFT its first guesses, and found no other low minimum by pushing the atoms around this vacancy. From the undistorted crystal, DFT reached the same energy. Also relaxed: Cu2 from a pushed guess, 0.23 eV higher (its largest move is Cu's 0.62 Å and its shortest new contact is Cu–Cu at 2.73 Å); Cu2 from the undistorted crystal, 0.16 eV higher (its largest move is Cu's 0.39 Å); Cu2 from its first guess, 0.21 eV higher (its largest move is Cu's 0.37 Å and its shortest new contact is Cu–Cu at 3.20 Å). Part of that comparison is only on the relaxation's coarser k-points.", "The remaining notes are on the crystal's structure and ground state.", "The crystal lies 19 meV per atom above another structure of this formula, one from our own calculations in space group P-3m1."]}, "run_times": {"this_property": ["The learned potential PET-OMat, relaxations of a supercell with a vacancy (95 atoms, 2 defect positions): 3.0 min on 16 vCPUs (Intel Xeon).", "r²SCAN relaxation in a fixed cell, 6 runs (8 k-points): from 74 s (95 atoms, 5 steps) to 3.3 min (95 atoms, 7 steps) on 16 vCPUs, summing to 14 min.", "r²SCAN single point, 16 runs: from 34 s (12 atoms, 768 k-points) to 22 min (95 atoms, 96 k-points) on 16 vCPUs, summing to 59 min.", "r²SCAN single point (12 atoms, 64 k-points): 27 s on 4 vCPUs (Intel Xeon).", "Together these used 20 vCPU-hours.", "Its runs, timed or not, include those on the perfect crystal, but not any shared ones behind its element's energy."]}}